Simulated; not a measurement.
{"formula": "Ba2Ca2BiSbS", "space_group": "I4mm", "property": "infrared spectrum", "method": {"name": "r²SCAN+rVV10, from the harmonic vibrations at Γ and the Born charges, with the response to a field in r²SCAN", "program": "dft", "known_error": "In our tests of r²SCAN on 200 measured infrared and Raman lines of 41 crystals, half of the frequencies were within 1.6% and nine in ten within 7%, soft ones worst, but no intensity was compared with a measurement."}, "notes": ["By symmetry, the optical modes are B1, seen in Raman spectra alone; and 5A1 + 6E, seen in both Raman and infrared spectra.", "Only a few kinds of bond are examined in naming a mode's motion, so it may also stretch others.", "The lines are at their harmonic, transverse frequencies. Stability away from Γ wasn't calculated. Intensities are areas, averaged over directions and for a mole of the formula as it's written. A relative one has the largest as 100, and is null where symmetry forbids the line. Brackets give the direction of the field that is absorbed. Only the main shares of the kinetic energy are given.", "The remaining notes are on the crystal's structure and ground state.", "The ground state's two gaps alone don't show whether spin–orbit coupling has inverted the bands.", "Without spin–orbit coupling, the gap in r²SCAN+rVV10 of a compound of Pb, Bi or Po can be far wider than the real one, as it is in PbTe and Bi₂Te₃.", "With spin–orbit coupling a gap in r²SCAN+rVV10 is usually too narrow, unless the bands are inverted, so it needn't be nearer the real one than the gap without."], "caution": "Some of these results are doubtful; see the notes after them.", "structure": {"cell": {"a": 5.241, "c": 18.062}, "sites": [["Ba", "2a", 0, 0, 0], ["Ba", "2a", 0, 0, 0.3472], ["Ca", "4b", 0, 0.5, 0.1715], ["Bi", "2a", 0, 0, 0.8003], ["Sb", "2a", 0, 0, 0.5471], ["S", "2a", 0, 0, 0.1733]], "relaxed_in": "r²SCAN+rVV10", "starting_structure": "a calculated one from the Open Quantum Materials Database"}, "values": {"infrared_active_lines": 11, "strongest_line_cm-1": 386, "its_intensity_km_per_mol": 758, "total_intensity_km_per_mol": 2400, "highest_polar_longitudinal_frequency_cm-1": 398, "lines": [{"frequency_cm-1": 48, "symmetry": "E (⊥ c)", "relative_intensity": 16, "raman_active": true, "kinetic_energy": "Ba 50%, Bi 46%"}, {"frequency_cm-1": 55, "symmetry": "E (⊥ c)", "relative_intensity": 23, "raman_active": true, "kinetic_energy": "Ba 49%, Sb 42%"}, {"frequency_cm-1": 67, "symmetry": "E (⊥ c)", "relative_intensity": 0, "raman_active": true, "kinetic_energy": "Ba 62%, Bi 19%, Sb 18%"}, {"frequency_cm-1": 81, "symmetry": "A1 (∥ c)", "relative_intensity": 12, "raman_active": true, "kinetic_energy": "Bi 70%, Ba 22%"}, {"frequency_cm-1": 91, "symmetry": "E (⊥ c)", "relative_intensity": 65, "raman_active": true, "kinetic_energy": "Ca 70%, Sb 19%"}, {"frequency_cm-1": 95, "symmetry": "B1", "relative_intensity": null, "raman_active": true, "kinetic_energy": "Ca 100%"}, {"frequency_cm-1": 97, "symmetry": "A1 (∥ c)", "relative_intensity": 17, "raman_active": true, "kinetic_energy": "Sb 64%, Ba 34%"}, {"frequency_cm-1": 103, "symmetry": "A1 (∥ c)", "relative_intensity": 5, "raman_active": true, "kinetic_energy": "Ba 84%, Sb 15%"}, {"frequency_cm-1": 143, "symmetry": "E (⊥ c)", "relative_intensity": 29, "raman_active": true, "kinetic_energy": "Ca 63%, S 35%"}, {"frequency_cm-1": 154, "symmetry": "A1 (∥ c)", "relative_intensity": 9, "raman_active": true, "kinetic_energy": "Ca 81%, Ba 18%"}, {"frequency_cm-1": 192, "symmetry": "A1 (∥ c)", "relative_intensity": 39, "raman_active": true, "kinetic_energy": "S 94%"}, {"frequency_cm-1": 386, "symmetry": "E (⊥ c)", "relative_intensity": 100, "raman_active": true, "kinetic_energy": "S 53%, Ca 47%", "motion": "stretches Ca–S"}]}, "ground_state": {"method": "r²SCAN+rVV10", "program": "dft", "energy_above_hull_meV_per_atom": 0, "magnetic_order": "none"}, "notes_on_the_results": {"notes": ["The Born charges, as means over directions and each element's atoms, are 2.61 for Ba, 2.32 for Ca, −3.31 for Bi, −3.49 for Sb and −3.06 for S. A line's dipole needn't follow from the mean Born charges, since their principal values run from 1.95 to 2.83 for Ca.", "Spin–orbit coupling more than halves the gap in r²SCAN+rVV10, so these values, which leave it out, may be far off."]}, "run_times": {"this_property": ["r²SCAN+rVV10 finite-difference Γ-point phonons with their ground state (7 atoms, 147 k-points): 65 s on 16 vCPUs (AMD EPYC).", "r²SCAN DFPT permittivity and Born charges with their ground state (7 atoms, 147 k-points, 588-point k-mesh for the density and further k-points of its own for the field's response): 58 s on 16 vCPUs (AMD EPYC).", "Together these used 33 vCPU-minutes."]}}